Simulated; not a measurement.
{"formula": "Cd3PI2Cl", "space_group": "Pm", "property": "band gap", "method": {"name": "HSE06, without phonons or spin–orbit coupling, but for the values that name the coupling", "program": "dft", "known_error": "In our tests on 150 semiconductors to which it gave 1 to 4 eV, HSE06 missed the measured gap by 0.3 eV on average, and was up to about 1 eV too narrow in ionic ones."}, "notes": ["The change that spin–orbit coupling makes to the gap is from HSE06 made self-consistent with it."], "values": {"band_gap_eV": 2.14, "gap_type": "direct", "valence_top_at": "Γ", "conduction_bottom_at": "Γ", "least_direct_gap_eV": 2.14, "band_gap_with_spin_orbit_eV": 2.1, "least_direct_gap_with_spin_orbit_eV": 2.1}, "structure": {"cell": {"a": 7.01, "b": 4.387, "c": 7.591, "beta": 91.53}, "sites": [["Cd", "1a", 0, 0, 0], ["Cd", "1a", 0.4551, 0, 0.7277], ["Cd", "1b", -0.0053, 0.5, 0.58], ["P", "1a", 0.1031, 0, 0.6922], ["I", "1a", 0.6107, 0, 0.0746], ["I", "1b", 0.1423, 0.5, 0.2165], ["Cl", "1b", 0.6102, 0.5, 0.5875]], "relaxed_in": "r²SCAN+rVV10", "starting_structure": "a calculated one, made by putting other elements into a structure from the Materials Project or the Crystallography Open Database and relaxing it with the learned potential PET-OMat"}, "ground_state": {"method": "r²SCAN+rVV10", "program": "dft", "energy_above_hull_meV_per_atom": 44, "band_gap_eV": 1.61, "band_gap_with_spin_orbit_eV": 1.58, "magnetic_order": "none"}, "run_times": {"this_property": ["HSE06 single point with band energies (7 atoms, 48 k-points, bands at 2 k-points): 35 s on 16 vCPUs (Intel Xeon).", "HSE06 single point (7 atoms, 18 k-points): 14 s on 16 vCPUs (Intel Xeon).", "HSE06+SOC single point (7 atoms, 18 k-points): 81 s on 16 vCPUs (Intel Xeon).", "Together these used 35 vCPU-minutes."]}}